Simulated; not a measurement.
{"formula": "K2CrO4", "space_group": "Pnma", "property": "vacancy", "of": {"defect": "O vacancy", "site": ["O", "4c", 0.1996, 0.25, 0.4282], "charge": 0}, "method": {"name": "r²SCAN supercell, relaxed in a fixed cell", "program": "dft", "known_error": "In 25 pure metals the vacancy's energy was 0.3 eV from the measured one on average and up to 1.1 eV off, and O's in twelve oxides 0.8 eV and up to 1.9; no alloy or metallic compound was checked, and of magnetic compounds only two oxides, whose O vacancies were 0.3 and 0.9 eV too high."}, "notes": ["It is in a supercell of 112 atoms that repeats every 12.9 Å.", "In the compound the chemical potential of O is at most its element's, and wherever it is lower, the vacancy costs less by as much.", "Only the neutral defect was calculated, though in a crystal with a gap a charged one may cost less.", "An element's sites are numbered in the order in which the structure lists them.", "The remaining notes are on the crystal's structure and ground state.", "In a chromate or an alkali metal's vanadate, the gap in r²SCAN can be too wide, as four were by 15 to 23% in our tests."], "structure": {"cell": {"a": 7.632, "b": 5.857, "c": 10.349}, "sites": [["K", "4c", 0.0125, 0.25, 0.1978], ["K", "4c", 0.3363, 0.25, 0.9157], ["Cr", "4c", 0.2713, 0.25, 0.5782], ["O", "4c", 0.1996, 0.25, 0.4282], ["O", "4c", 0.4856, 0.25, 0.581], ["O", "8d", 0.1962, 0.0214, 0.6513]], "relaxed_in": "r²SCAN", "starting_structure": "a measured one from the Crystallography Open Database"}, "values": {"formation_energy_with_its_atom_put_in_its_element_eV": 3.85, "the_same_with_no_atom_moved_eV": 4.53, "element_as": "O₂ molecules", "change_of_net_moment_muB": 0.0}, "ground_state": {"method": "r²SCAN", "program": "dft", "energy_above_hull_meV_per_atom": 0, "magnetic_order": "none"}, "notes_on_the_results": {"notes": ["Of the sites that DFT relaxed, the cheapest is O1.", "Relaxing moves the nearest atom, Cr, by 0.20 Å outwards.", "The crystal's gap in r²SCAN is 3.34 eV, and the vacancy leaves 2.0 electrons in it, about 2.3 eV above the valence band.", "A learned potential (PET-OMat) gave DFT its first guesses, and found no other low minimum by pushing the atoms around this vacancy. From the undistorted crystal, DFT reached the same energy. Also relaxed: O3, 0.02 eV higher (its largest move is O's 0.43 Å and its highest filled level lies about 2.3 eV above the valence band); O2, 0.08 eV higher (its largest move is O's 0.29 Å and its highest filled level lies about 2.4 eV above the valence band)."]}, "run_times": {"this_property": ["The learned potential PET-OMat, relaxations of a supercell with a vacancy (111 atoms, 3 defect positions): 5.3 min on 16 vCPUs (AMD EPYC).", "r²SCAN relaxation in a fixed cell, 6 runs (4 k-points): from 4.0 min (112 atoms, 4 steps) to 10 min (111 atoms, 6 steps) on 16 vCPUs, summing to 48 min.", "r²SCAN single point, 17 runs: from 80 s (111 atoms, 4 k-points) to 11 min (111 atoms, 4 k-points, spin-polarised) on 16 vCPUs, summing to 1.8 h.", "r²SCAN single point, 2 runs (28 atoms): 21 s (16 k-points) and 41 s (64 k-points) on 4 vCPUs (Intel Xeon).", "Together these used 43 vCPU-hours.", "Its runs, timed or not, include those on the perfect crystal, but not any shared ones behind its element's energy."]}}